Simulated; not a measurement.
{"formula": "SrLa3Ni2O8", "space_group": "Amm2", "property": "phonon spectrum", "method": {"name": "harmonic phonons by finite displacements in r²SCAN+U", "program": "Our DFT code for the forces and phonopy 4.13 for the interpolation, with our own scripts for the force constants and sums", "known_error": "In our tests of r²SCAN, 11 of 136 crystals with a measured structure had an imaginary mode, and in 7 crystals whose lowest mode was at 20i to 73i cm⁻¹, VASP's lay within 9 cm⁻¹ of it."}, "notes": ["The force constants are from frozen waves at 6 distinct wavevectors, on a superlattice that is at least 10 Å across.", "The LO–TO splitting is from Born charges and ε∞ found by perturbation theory in our DFT code with PBEsol+U, on the crystal as relaxed in PBEsol+U, with a U of 6.2 eV on Ni, so the longitudinal modes and the highest frequency are less sure than the rest.", "The optical frequencies at Γ are without the shift of the longitudinal modes.", "The zone's boundary is listed only where a wave doubles the cell.", "The dispersion's lines are in the reciprocal axes of the conventional cell, and run from Γ up to the wave that doubles the primitive cell. A point with * is interpolated, which is least sure for the lowest branches, and can make a real mode imaginary. At ζ = 0 the longitudinal modes have their shift for that direction.", "A negative frequency is an imaginary one.", "Wavevectors q are in the reciprocal axes of the conventional cell.", "The remaining notes are on the crystal's structure and ground state.", "In our tests on oxides of divalent Mn or Ni, the gap in r²SCAN with a U was mostly too narrow, by up to 1.8 eV.", "r²SCAN+U can choose the wrong magnetic order, or give one to a crystal that really has none."], "caution": "Some of these results are doubtful; see the notes after them.", "structure": {"cell": {"a": 5.407, "b": 5.395, "c": 12.693}, "sites": [["Sr", "2a", 0, 0, 0], ["La", "2a", 0, 0, 0.2788], ["La", "2b", 0.5, 0, 0.5038], ["La", "2b", 0.5, 0, 0.7817], ["Ni", "2a", 0, 0, 0.6381], ["Ni", "2b", 0.5, 0, 0.1363], ["O", "2a", 0, 0, 0.4677], ["O", "2a", 0, 0, 0.8055], ["O", "2b", 0.5, 0, 0.3199], ["O", "2b", 0.5, 0, 0.9667], ["O", "8f", 0.2581, 0.2473, 0.1441]], "relaxed_in": "r²SCAN+U (U = 2.4 eV on Ni)", "starting_structure": "a calculated one from the Alexandria database"}, "values": {"has_imaginary_modes": true, "most_imaginary_frequency_cm-1": -24, "most_imaginary_at": "Γ", "highest_frequency_cm-1": 695, "optical_frequencies_at_gamma_cm-1": [-24, 85, 90, 91, 115, 118, 132, 147, 149, 151, 156, 159, 173, 195, 205, 219, 224, 228, 236, 236, 247, 253, 273, 288, 311, 334, 341, 345, 369, 386, 397, 397, 435, 477, 486, 569, 575, 672, 675], "highest_longitudinal_frequency_at_gamma_cm-1": 689, "frequencies_at_zone_boundary_cm-1": {"q = (0, 0, 1)": [-21, 65, 72, 76, 83, 95, 118, 127, 132, 139, 147, 149, 151, 151, 153, 166, 170, 177, 190, 206, 215, 227, 264, 266, 271, 285, 311, 330, 345, 347, 360, 393, 393, 399, 417, 462, 479, 558, 569, 577, 672, 675], "q = (1/2, 0, 1)": [69, 72, 77, 87, 100, 112, 123, 127, 129, 148, 148, 154, 160, 165, 189, 196, 202, 206, 210, 213, 234, 235, 257, 292, 293, 298, 303, 315, 323, 360, 363, 376, 376, 405, 419, 430, 450, 495, 616, 632, 642, 689], "q = (0, 1/2, 1/2)": [75, 77, 88, 91, 92, 105, 107, 124, 139, 142, 149, 156, 168, 169, 174, 190, 206, 209, 213, 219, 245, 252, 257, 268, 299, 305, 308, 309, 325, 325, 352, 354, 367, 392, 431, 448, 477, 482, 622, 629, 638, 695], "q = (1/2, 1/2, 1/2)": [75, 83, 87, 88, 108, 116, 118, 121, 125, 135, 160, 161, 178, 180, 197, 200, 203, 215, 231, 247, 254, 264, 281, 282, 294, 311, 314, 317, 330, 334, 349, 366, 377, 392, 426, 453, 466, 484, 567, 618, 666, 673], "q = (1/2, 0, 0)": [85, 87, 94, 96, 96, 98, 99, 117, 122, 132, 149, 160, 168, 180, 183, 185, 215, 216, 217, 222, 237, 252, 272, 277, 287, 294, 299, 309, 309, 318, 331, 362, 362, 392, 426, 469, 476, 482, 616, 631, 642, 689]}, "dispersion_cm-1": {"(ζ, 0, 0)": {"ζ = 0": [-17, 0, 0, 0, 85, 90, 92, 115, 132, 132, 149, 151, 151, 159, 173, 195, 202, 205, 219, 224, 235, 236, 242, 247, 253, 273, 288, 312, 334, 341, 369, 370, 386, 397, 400, 435, 477, 486, 569, 575, 672, 689], "ζ = 1/4*": [53, 57, 76, 84, 88, 91, 94, 118, 122, 132, 149, 154, 164, 179, 184, 192, 195, 208, 220, 225, 230, 240, 248, 267, 271, 288, 290, 305, 327, 329, 358, 366, 381, 392, 408, 446, 478, 485, 588, 602, 662, 691], "ζ = 1/2": [85, 87, 94, 96, 96, 98, 99, 117, 122, 132, 149, 160, 168, 180, 183, 185, 215, 216, 217, 222, 237, 252, 272, 277, 287, 294, 299, 309, 309, 318, 331, 362, 362, 392, 426, 469, 476, 482, 616, 631, 642, 689]}, "(0, ζ, 0)": {"ζ = 0": [-24, 0, 0, 0, 87, 91, 92, 118, 130, 132, 147, 151, 156, 159, 173, 190, 198, 205, 221, 224, 228, 236, 238, 250, 253, 273, 288, 311, 334, 345, 363, 369, 386, 397, 403, 435, 477, 486, 569, 575, 675, 686], "ζ = 1/2*": [70, 76, 90, 93, 96, 100, 118, 126, 126, 135, 146, 154, 172, 173, 182, 194, 205, 206, 220, 224, 235, 241, 275, 276, 294, 296, 305, 311, 317, 324, 354, 355, 379, 390, 425, 451, 473, 484, 622, 629, 638, 695], "ζ = 1": [-21, 65, 72, 76, 83, 95, 118, 127, 132, 139, 147, 149, 151, 151, 153, 166, 170, 177, 190, 206, 215, 227, 264, 266, 271, 285, 311, 330, 345, 347, 360, 393, 393, 399, 417, 462, 479, 558, 569, 577, 672, 675]}, "(0, 0, ζ)": {"ζ = 0": [-24, 0, 0, 0, 85, 90, 91, 115, 118, 132, 147, 149, 151, 156, 159, 173, 195, 206, 219, 225, 228, 236, 236, 247, 273, 288, 311, 334, 341, 345, 367, 383, 397, 397, 434, 445, 479, 541, 569, 575, 672, 675], "ζ = 1/2*": [42, 42, 57, 59, 80, 90, 91, 118, 121, 134, 148, 149, 151, 160, 165, 166, 167, 204, 204, 205, 209, 255, 257, 264, 266, 272, 322, 323, 345, 346, 367, 384, 395, 398, 422, 457, 480, 550, 569, 575, 672, 675], "ζ = 1": [-21, 65, 72, 76, 83, 95, 118, 127, 132, 139, 147, 149, 151, 151, 153, 166, 170, 177, 190, 206, 215, 227, 264, 266, 271, 285, 311, 330, 345, 347, 360, 393, 393, 399, 417, 462, 479, 558, 569, 577, 672, 675]}}, "density_of_states": {"bin_width_cm-1": 40, "percent_of_modes": [0, 5, 12, 11, 11, 10, 8, 9, 7, 7, 3, 4, 2, 0, 2, 3, 3, 2], "percent_imaginary": "<0.1"}, "mean_frequency_cm-1": null, "zero_point_energy_meV_per_atom": null, "vibrational_entropy_J_per_K_mol_atoms": null, "isochoric_heat_capacity_J_per_K_mol_atoms": null}, "ground_state": {"method": "r²SCAN+U", "program": "our DFT code", "energy_above_hull_meV_per_atom": 0, "magnetic_order": "ferromagnetic", "kind_of_order_is_decided_in_this_method": false}, "notes_on_the_results": {"notes": ["There are imaginary modes at 2 of the 6 wavevectors that were calculated. The lowest calculated mode is 24i cm⁻¹ at Γ. It has 66% of its kinetic energy on O and 33% on La, and moves the atoms mostly along a. O moves furthest. So the crystal would probably distort at 0 K, unless zero-point motion prevents it. Heat can make such a structure stable, which harmonic phonons can't show.", "The sums over the modes don't count as values, since they need every mode to be real. With every imaginary mode taken as a real one of the same size, the sums over the zone give a mean frequency of 277 cm⁻¹, a zero-point energy of 51.5 meV per atom, and at 298 K an entropy of 24.5 and a heat capacity of 21.0 J/(K·mol of atoms). The lowest gap in the spectrum runs from 558 to 567 cm⁻¹.", "The forces are those of its calculated ferromagnetic order at 0 K.", "The remaining notes are on the crystal's structure and ground state.", "The magnetic order is undecided, since the lowest states are too close to rank with confidence."]}, "run_times": {"this_property": ["Our DFT code, r²SCAN+U single point, 113 runs (spin-polarised): from 27 s (14 atoms, 288 k-points) to 3.1 min (28 atoms, 144 k-points) on 16 vCPUs, summing to 2.9 h.", "Our DFT code, PBEsol+U single point, 6 runs (14 atoms, spin-polarised): from 9 s (36 k-points, light settings) to 40 s (288 k-points) on 4 vCPUs (AMD EPYC), summing to 1.9 min.", "Our DFT code, PBEsol+U search for the lowest filling of the orbitals, 2 runs (14 atoms, 3×3×3 k-mesh, spin-polarised, light settings): 9 to 42 s each on 4 vCPUs (AMD EPYC).", "Our DFT code, PBEsol+U relaxation (14 atoms, 120 k-points, spin-polarised, 6 steps): 19 s on 16 vCPUs (AMD EPYC).", "Our DFT code, PBEsol+U single point with band energies, 2 runs (14 atoms, 200 k-points, spin-polarised): 16 s (bands at 42 k-points) and 24 s (bands at 134 k-points) on 16 vCPUs (AMD EPYC).", "Our DFT code, PBEsol+U DFPT permittivity and Born charges with their ground state (14 atoms, 200 k-points, 720-point k-mesh for the density and further k-points of its own for the field's response, spin-polarised): 3.0 min on 32 vCPUs (AMD EPYC).", "phonopy, phonon spectrum and thermal properties from given force constants (14 atoms): 5 s on 4 vCPUs (AMD EPYC).", "phonopy, phonon density of states from given force constants (14 atoms): 3 s on 4 vCPUs (AMD EPYC).", "phonopy, phonon dispersion from given force constants (14 atoms): 2 s on 4 vCPUs (AMD EPYC).", "Together these used 49 vCPU-hours."]}}